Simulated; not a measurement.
{"formula": "SrCuScSe2S", "space_group": "Cmcm", "property": "point defect", "of": {"defect": "Zr on Sc's site"}, "method": {"name": "r²SCAN supercell at one k-point, searched from several starting structures in PBEsol, corrected for its size, and set against HSE06's band edges", "program": "VASP 6.6.1, with our DFT code for the band edges and the permittivity, and pydefect 0.10.1 for the correction"}, "notes": ["Charges from +1 to −1 were calculated, in a supercell of 60 atoms whose images lie 9.9 Å apart. There, at one mean-value k-point, away from Γ, VASP relaxed ten defect structures with PBEsol, and then, with r²SCAN, the best at each charge that the defect held. A relaxation stops, often at its first step in the second functional, once it is predicted to gain under 4 meV more in the first or 8 meV in the second, and that gain is counted. One that runs out of steps may have up to 50 meV left. The size correction (after Kumagai and Oba) uses a static permittivity of 14 to 21 by axis.", "The remaining notes are on the crystal's structure and ground state.", "r²SCAN puts Cu's and Ag's filled d levels too high, so such a compound's gap is typically 0.6 to 1.1 eV too narrow, and can close."], "caution": "Some of these results are doubtful; see the notes after them.", "structure": {"cell": {"a": 3.935, "b": 13.292, "c": 9.914}, "sites": [["Sr", "4c", 0, 0.2606, 0.25], ["Cu", "4c", 0, 0.5253, 0.25], ["Sc", "4a", 0, 0, 0], ["Se", "8f", 0, 0.3635, 0.5564], ["S", "4c", 0, 0.9319, 0.25]], "relaxed_in": "r²SCAN", "starting_structure": "a calculated one from the Open Quantum Materials Database"}, "values": {"host_band_gap_eV": 1.62, "stable_charges": [1, 0], "further_charges_may_be_stable": true, "transition_levels": [{"charges": "+1/0", "above_valence_band_eV": null, "below_conduction_band_eV": null}], "formation_energy_with_fermi_level_at_valence_band_top_eV": {"+1": -0.8, "0": null, "-1": 2.66}, "formation_energy_with_fermi_level_in_mid_gap_eV": 0.01, "growth_for_these_energies": {"favours_the_defect": "most", "chemical_potentials_from_elements_at_0_K_eV": {"Zr": -2.99, "Sc": -3.71}, "in_equilibrium_with": ["elemental Cu", "solid SrZrSe₂S from our own calculations"]}, "unpaired_electrons": {"+1": 0, "0": 1}}, "ground_state": {"method": "r²SCAN", "program": "our DFT code", "energy_above_hull_meV_per_atom": 0, "magnetic_order": "none"}, "notes_on_the_results": {"notes": ["Aligned by the mean electrostatic potential, HSE06's valence-band top lies 0.49 eV below r²SCAN's, and its conduction-band bottom 0.15 eV above r²SCAN's, whose gap is 0.98 eV with the supercell's settings. Unless it is said below, a deep level stays put while those edges move, so its depth changes by that edge's shift.", "It isn't known whether the defect can turn negative.", "At a charge of +1, it has 2 S at 2.63 Å, 4 Se at 2.72 Å and 4 Cu at 3.17 Å, where Sc had 2 S at 2.64 Å, 4 Se at 2.73 Å and 4 Cu at 3.18 Å. At a charge of 0 the defect has the localised electron. 51% of its orbital is on one Zr, with 18% in all on two Sc nearby. The Zr's 2 bonds to S, of 2.63 Å, hardly change, and its 4 bonds to Se, of 2.72 Å, lengthen by 0.04 Å. Farther out, two Sc at 3.97 Å move most, by 0.08 Å inwards.", "The following capture's numbers are only for information, and aren't settled, since the energy of one of its two charges isn't. At a charge of 0 the defect can capture a hole from the valence-band top, which frees 1.34 eV. The atoms then move, by 1.4 amu^½ Å in mass-weighted distance, and give 0.24 eV to phonons, so the emission peaks at 1.09 eV. Of that relaxation, 0.13 eV is the correction for the cell's size, mostly for the ions' polarisation beyond it. The motion and its forces are only those within the cell. By the forces that set off that motion, the phonons' mean energy is 25 meV, and so the Huang–Rhys factor is 9.8. That makes the band 0.18 eV wide at half its height in the cold, and 0.27 eV at 300 K. The two states' parabolas cross 1.2 eV up, which is the classical barrier to capture without light. Any error in HSE06's gap passes into these energies.", "Where Zr has a partly filled d or f shell, its levels are less sure, since r²SCAN misplaces such a shell. At a charge of −1 the extra electrons spread widely from each of the search's usual starting structures that settled in PBEsol, whose conduction band lies too low. So four distorted starting structures were relaxed again at a k-point where that band lies 0.35 eV higher. None gave a settled structure with those electrons localised in the gap. A DX centre isn't ruled out.", "At a charge of 0 the electron is loosely trapped. In our tests such ones came out up to 1.1 eV deeper than in HSE06, so that charge's energy and levels aren't settled.", "These numbers aren't settled, and are only for information. With the Fermi level at the valence-band top, the formation energy came out at 0.54 eV at a charge of 0. A localised carrier's energy is from an orbital of the distorted cell without it, and moves with its band edge from r²SCAN to HSE06. Counted from the valence-band top, the runs put the level (+1/0) at 1.34 eV.", "With the Fermi level less than 0.80 eV above the valence-band top its energy is below zero, so it would form until it had pushed the Fermi level back.", "At a charge of −1, where it isn't stable, the last carriers may be the band's own, which only so small a cell holds near the defect. Only the nearest neighbours are listed, so longer bonds may be left out."], "on_the_method": {"known_error": "Twenty donors' levels were 0.15 eV from measured ones on average, but the seven deeper than 0.1 eV were 0.4 off and the worst 1.4; formation energies were 0.5 eV off for Schottky and Frenkel pairs, nearly all in halides, and a like calculation of neutral oxygen vacancies was 0.8 eV off."}}, "run_times": {"this_property": ["Our DFT code, r²SCAN single point (12 atoms, 48 k-points): 14 s on 4 vCPUs (Intel Xeon).", "Our DFT code, HSE06 single point with band energies (12 atoms, 81 k-points, bands at 1 k-point): 94 s on 16 vCPUs (AMD EPYC).", "Our DFT code, r²SCAN single point with band energies (12 atoms, 96 k-points, bands at 4 k-points): 33 s on 4 vCPUs (Intel Xeon).", "Our DFT code, r²SCAN DFPT Γ-point phonons, permittivity and Born charges with their ground state (12 atoms, 96 k-points, further k-points of its own for the field's response): 53 s on 16 vCPUs (AMD EPYC).", "pydefect, finite-size charge corrections, 14 runs: 2 to 4 s each on 4 vCPUs, summing to 35 s.", "Its runs, timed or not, include those on the perfect crystal, and any on an element, but not those behind its hull of competing phases."]}}